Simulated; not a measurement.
{"formula": "Zr2AuGe2", "space_group": "P4/mbm", "property": "relaxed structure and formation energy", "method": {"name": "r²SCAN", "program": "dft", "known_error": "On alloys and other crystals with few anions or none in our tests, it missed measured formation enthalpies by 0.05 eV per atom and volumes by 1.5% on average. Its competing phases and elements may have used any of our builds. Put on one zero, their energies agreed within 0.13 meV per atom in nine of ten, but about one magnetic run in fifty ended in another state."}, "notes": ["A learned potential took the relaxation's first steps, and DFT finished it. No distortion of lower symmetry was looked for, except any that an order of spins or orbitals brings, so the crystal may be unstable against one.", "The values with spin–orbit coupling rest on a further run, with no atom moved. All the others leave it out.", "The hull is built from a list of measured and predicted phases of these elements, in the same method. Most of those were relaxed by a learned potential and then loosely by DFT, which in a few left the potential's cell as it was.", "In our tests the cohesive energies of 22 transition metals missed by 0.4 eV per atom on average, and a compound carries its elements' errors in proportion.", "The states at the Fermi level are averaged over about 0.1 eV.", "The formation energy is relative to ω-Zr (lower in r²SCAN than its usual form), fcc Au and diamond Ge.", "Our list of phases has no other structure of this formula, so none was compared."], "values": {"formation_energy_eV_per_atom": -0.664, "energy_above_hull_meV_per_atom": 74, "cohesive_energy_eV_per_atom": 5.18, "band_gap_eV": 0.0, "states_at_fermi_level_per_eV_per_atom": 0.33, "unenhanced_sommerfeld_coefficient_mJ_per_K2_per_mol_of_atoms": 0.77, "density_g_per_cm3": 9.47, "volume_Å3_per_atom": 18.41, "magnetic_order": "none", "formation_energy_with_spin_orbit_eV_per_atom": -0.673, "band_gap_with_spin_orbit_eV": 0.0, "states_at_fermi_level_with_spin_orbit_per_eV_per_atom": 0.34, "dimensions_of_bonding": 3, "is_polar": false, "nearest_neighbours_Å": {"Ge–Ge": 2.46, "Au–Ge": 2.7, "Zr–Ge": 2.72}, "neighbours": {"Zr": "6 Ge (2 at 2.72 and 4 at 2.89 Å), 4 Au at 3.19 Å and 5 Zr (1 at 3.46 and 4 at 3.57 Å)", "Au": "4 Ge at 2.70 Å and 8 Zr at 3.19 Å [distorted cuboctahedron]", "Ge": "1 Ge at 2.46 Å, 2 Au at 2.70 Å and 6 Zr (2 at 2.72 and 4 at 2.89 Å)"}, "shortest_distances_of_other_pairs_Å": {"Au–Au": 3.91}, "lowest_mixture_of_other_formulas": [{"formula": "ZrGe", "space_group": "Pnma", "share_of_atoms": 0.533, "formation_energy_eV_per_atom": -0.875, "structure_is_from": "the Materials Project"}, {"formula": "ZrAu3", "space_group": "Pmmn", "share_of_atoms": 0.267, "formation_energy_eV_per_atom": -0.548, "structure_is_from": "the Materials Project"}, {"formula": "ZrGe2", "space_group": "Cmcm", "share_of_atoms": 0.2, "formation_energy_eV_per_atom": -0.625, "structure_is_from": "the Materials Project"}], "energy_above_that_mixture_meV_per_atom": 74}, "structure": {"cell": {"a": 6.861, "c": 3.91}, "sites": [["Zr", "4g", 0.1783, 0.6783, 0], ["Au", "2b", 0, 0, 0.5], ["Ge", "4h", 0.3733, 0.8733, 0.5]], "relaxed_in": "r²SCAN", "before_relaxation": {"source": "a calculated one from the Alexandria database", "space_group": "P4/mbm", "cell": {"a": 6.922, "c": 3.912}, "sites": [["Zr", "4g", 0.1775, 0.6775, 0], ["Au", "2b", 0, 0, 0.5], ["Ge", "4h", 0.3731, 0.8731, 0.5]]}}, "notes_on_the_results": {"notes": ["No lower state came from starting with parallel spins."]}, "run_times": {"relaxation_and_ground_state": ["The learned potential PET-MAD, first guess at the structure, which DFT may not use (10 atoms): 9 s on 4 vCPUs (Intel Xeon).", "r²SCAN single point, 5 runs (10 atoms): from 6 s (225 k-points, light settings) to 16 s (450 k-points) on 4 vCPUs (AMD EPYC), summing to 55 s.", "r²SCAN relaxation (10 atoms, 192 k-points, 4 steps): 27 s on 4 vCPUs (Intel Xeon).", "r²SCAN single point with band energies (10 atoms, 224 k-points, bands at 138 k-points): 10 s on 16 vCPUs (AMD EPYC).", "r²SCAN single point with density of states (10 atoms, 108 k-points, 864-point k-mesh for the density of states): 18 s on 4 vCPUs (AMD EPYC).", "r²SCAN+SOC single point with density of states (10 atoms, 108 k-points, 864-point k-mesh for the density of states): 20 s on 16 vCPUs (AMD EPYC).", "Together these used 15 vCPU-minutes."]}}